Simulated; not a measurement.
{"defect": "interstitial O", "place": "0.5 Å into the 4H-SiC from interface 2, the C face, (000-1), of 4H-SiC under nitrided SiO₂", "stack": "nitrided SiO₂ on the polar faces of 4H-SiC", "series": ["interstitial O in a stack of nitrided SiO₂ on the polar faces of 4H-SiC, by its depth at interface 2, the C face, (000-1), of 4H-SiC under nitrided SiO₂"], "model": "The clean cell has 283 atoms and is 11.1 × 11.1 Å in the plane. It repeats 15 Å of 4H-SiC and 12 Å of amorphous SiO₂, with no vacuum. In the plane the 4H-SiC has r²SCAN's lattice constant (a = 3.078 Å). The film is one small, fully bonded network of about 2.3 g/cm³, which stands in for the glass. It has five N atoms near interface 1, but its band edges and permittivity are taken as the pure oxide's. Interface 1 has six Si–O and five Si–N bonds to the film, with one C adatom on three Si. Interface 2 has three C–Si and three C–O bonds to the film, with eight threefold N atoms in place of C. The cell is one of 48 networks that were annealed by switching bonds under a model of springs, with three H atoms on chosen sorts of site. The learned potential PET-MAD relaxed the lowest, and r²SCAN chose among eight for a low energy, a clean gap, a small field in the channel and a usual density. The cell was aged until 47 anneals and pushes with PET-MAD proposed nothing that r²SCAN put 0.01 eV lower. r²SCAN then relaxed its atoms and its period. A real interface has many local structures, and this is only one.", "method": "Plane-wave PAW DFT in our DFT code, with waves that fade out about a cutoff of 510 eV and end at 561, the one k-point (¼, ¼, ¼) and 0.01 eV of Gaussian smearing. The meta-GGA r²SCAN and the screened hybrid HSE06 each relaxed all the atoms, at a fixed lattice. The learned potential PET-MAD, which knows no charge, relaxed 78 starts near this site and proposed 32 forms. Rough neutral single points, and then the relaxed states' orbitals, suggested which charges could be stable with the Fermi level between about -1.6 and 4.7 eV on HSE06's scale below. No charge past ±4 was tried, nor past ±2 in a cell that differs from the clean one only by an O atom or an added H. r²SCAN relaxed the likeliest forms, and some that were built by rule, with the charge +2, +1, 0, −1 or −2. In each charge that it held, it also relaxed any new form among the lowest two that another learned potential found from those forms and 32 or more distortions. That search had two rounds, whose starts and forms are counted together, repeats included. The second had more and other distortions, and handed up to twice as many forms to r²SCAN. HSE06 relaxed the lowest of them and further starts, with the charge +2, +1, 0, −1 or −2. Each charge's lowest state was then solved again, in every functional, with a free spin and a search for lower electronic states. A charge counts only if it stays at the defect. Its periodic images are removed by this study's own solution of Komsa and Pasquarello's model, with a Gaussian charge and a fitted dipole between layers of calculated permittivity, lined up at the far atoms. As a check, HSE06 relaxed each state again in a cell of twice the area, without that search. A layer's band edges are calculated apart, in the same functional on a k-mesh, and lined up by the potential at its inner atoms. They are the bulk material's, and lack a thin layer's confinement, though a monolayer's are those of the lone sheet. A crystal's have r²SCAN's shift from spin–orbit coupling, which nothing else has, and a glass's lie in the tails of its bands. No energy has vibrations or temperature.", "known_errors": "Against 10 measured levels of dangling bonds at Si and SiC under SiO₂, HSE06 was 0.58 eV off on average (28% of the gap). That failed our check, as it did no better between like cases than predicting no change. On Si its +1/0 levels were on average 0.31 eV too low (28%), and its 0/−1 levels 0.13 eV too high (12%). On SiC those of a C adatom over a second-layer C, which may not be the measured centre, were 2.01 eV too high (62%). On the hollow site, which was tried afterwards, its +1/0 level was 0.43 eV too low (13%), and its 0/−1 level 0.92 eV too high (28%). Against 46 measured levels of main-group defects in bulk crystals, placed in the middle of such stacks' channels, HSE06 gave a value for 43, and was 0.13 eV off on average (7% of the gap). That missed our marks, but beat predicting no change between like cases. Against 24 measured levels of transition metals placed likewise, HSE06 was 0.18 eV off on average (13% of the gap). That passed our check. Against 9 measured levels in insulators, which are less surely assigned, HSE06 gave a value for 7, and was 0.54 eV off on average (8% of the insulator's calculated gap), mostly too low. That missed our marks, but beat predicting no change between like cases. Against 36 measured valence offsets at insulators, HSE06 was 0.73 eV off on average (36% of their size), mostly too low. That missed our marks, but beat predicting no change between like cases. HSE06's isotropic hyperfine couplings were a median of 22% from 9 measured ones. That missed our marks, but beat predicting no change between like cases. A 4×4 k-mesh moved r²SCAN's formation energies of seven defects by up to 0.03 eV (about 1%) in a stack on Si that is 12 Å wide, and a Si vacancy's by 0.18 eV (about 5%) in one of 11 Å. The search for forms had one round unless the method says two, and it can miss a lower one, above all in a glass. After one round, a harder search put some charge over 0.1 eV lower in r²SCAN in 18 of 70 random defects, by 0.55 eV on average (19% of those formation energies) and up to 1.3. After two, a third round did so in 8 of 50 others, by 0.47 eV on average (23% of those formation energies) and up to 1.0. A state with fewer than two unpaired electrons had our DFT code's light search for lower electronic states, and its standard one lowered none of 180 such states. In 139 defects, VASP's r²SCAN levels on the same structures differed by 0.02 eV on average (0.8% of the first layer's HSE06 gap).", "notes": ["In HSE06 these atoms have left their sites in the clean stack, by up to 3.2 Å: in charge +2 and +1, N15. The energies and levels of such a charge include that rearrangement.", "In HSE06's charge −1 and −2 the defect's rebonding has left C44 short of a bond, about 5 Å away and 3.5 Å into the 4H-SiC from interface 2, the C face, (000-1), of 4H-SiC under nitrided SiO₂. In charge −1 an unpaired electron is centred there. A carrier on such an atom counts as staying at the defect, but the place given and the model of the images don't follow it there. ", "In HSE06's charge +2 and +1 the added atom has pushed one of the stack's own over 2 Å away. The place given is the added atom's, and the trap may lie several Å from it.", "A cell of twice the area moves HSE06's energy of charge +1 by -0.15 eV and −2 by +0.18 eV, so the values aren't converged to better than that.", "In a cell of twice the area, charge +1 relaxed to other bonds, which is part of its change there.", "In charge −1 it lies 1.2 Å into the amorphous SiO₂ from interface 2, the C face, (000-1), of 4H-SiC under nitrided SiO₂.", "In charge −2 it lies 1.2 Å into the amorphous SiO₂ from interface 2, the C face, (000-1), of 4H-SiC under nitrided SiO₂."], "conventions": "Edges, levels and orbitals count from each functional's own valence edge of 4H-SiC, where that layer comes nearest to the defect. A formation energy has the Fermi level there, and exchanges atoms with O₂ molecules. Atoms keep their numbers in the clean stack. The near atoms' places count from the defect's centre, with z across the layers. Each is at its periodic image nearest that, so a bond may cross the cell's edge. An IAO charge is an atom's charge in our DFT code's intrinsic atomic orbitals. A distortion includes any shift of whole layers against each other, which so small a cell can exaggerate.", "band_edges_eV": {"HSE06": {"4H-SiC": {"valence": 0.0, "conduction": 3.13}, "amorphous SiO₂": {"valence": -2.27, "conduction": 5.2}}, "HISS": {"4H-SiC": {"valence": 0.0, "conduction": 3.67}, "amorphous SiO₂": {"valence": -2.62, "conduction": 5.92}}, "TASK": {"4H-SiC": {"valence": 0.0, "conduction": 2.96}, "amorphous SiO₂": {"valence": -2.09, "conduction": 6.4}}, "r²SCAN": {"4H-SiC": {"valence": 0.0, "conduction": 2.6}, "amorphous SiO₂": {"valence": -1.84, "conduction": 4.52}}, "G₀W₀ from HSE06, in the bulk crystal, on HSE06's scale, with no like correction to the defect's levels": {"known_error": "G₀W₀'s edges aren't shown to be better than the hybrids'. It has no vertex terms or vibrations, its gap of Si is 1.41 eV, or 26% over the 1.12 measured at room temperature, and a start from r²SCAN made seven crystals' gaps 6 to 15% narrower.", "4H-SiC": {"valence": -0.68, "conduction": 3.01}}}, "lowest held charges as the Fermi level rises through the gap of 4H-SiC": {"HSE06": ["+2", "+1", "0", "−2"], "HISS": ["+2", "+1", "0", "−2"], "TASK": ["+2", "0", "−2"], "r²SCAN": ["+2", "+1", "0", "−2"]}, "charge_transition_levels": [{"charges": "+2/+1", "eV": {"HISS": 1.26, "TASK": 0.83, "r²SCAN": 0.64}, "against 4H-SiC": {"in the gap": ["HSE06", "HISS", "TASK", "r²SCAN"]}, "in_HSE06": {"both_charges_can_be_the_lowest": true, "mass_weighted_distortion_angstrom_root_u": 2.5, "note": "The two charges differ in their bonds, so the distortion and any relaxation energy include that rebonding, which may have a barrier.", "from the edges of 4H-SiC, eV": {"over_valence": 1.06, "under_conduction": 2.07}, "from the edges of amorphous SiO₂, eV": {"over_valence": 3.34, "under_conduction": 4.14}, "at the fixed atoms of charge +2": {"vertical_level_eV": 1.88, "relaxation_energy_eV": 0.82}, "at the fixed atoms of charge +1": {"vertical_level_eV": 0.17, "relaxation_energy_eV": 0.89}, "eV in a cell of twice the area": 1.03}}, {"charges": "+1/0", "eV": {"HISS": 1.51, "TASK": 0.64, "r²SCAN": 0.72}, "against 4H-SiC": {"in the gap": ["HSE06", "HISS", "TASK", "r²SCAN"]}, "in_HSE06": {"both_charges_can_be_the_lowest": true, "mass_weighted_distortion_angstrom_root_u": 18.4, "note": "The two charges differ in their bonds, so the distortion and any relaxation energy include that rebonding, which may have a barrier.", "from the edges of 4H-SiC, eV": {"over_valence": 1.11, "under_conduction": 2.03}, "from the edges of amorphous SiO₂, eV": {"over_valence": 3.38, "under_conduction": 4.09}, "at the fixed atoms of charge +1": {"vertical_level_eV": 2.95, "relaxation_energy_eV": 1.84}, "eV in a cell of twice the area": 1.25}}, {"charges": "0/−1", "eV": {"HISS": 3.33, "TASK": 2.08, "r²SCAN": 2.23}, "against 4H-SiC": {"in the gap": ["HSE06", "HISS", "TASK", "r²SCAN"]}, "in_HSE06": {"both_charges_can_be_the_lowest": false, "mass_weighted_distortion_angstrom_root_u": 16.2, "note": "The two charges differ in their bonds, so the distortion and any relaxation energy include that rebonding, which may have a barrier.", "from the edges of 4H-SiC, eV": {"over_valence": 3.0, "under_conduction": 0.14}, "from the edges of amorphous SiO₂, eV": {"over_valence": 5.27, "under_conduction": 2.2}, "at the fixed atoms of charge −1": {"vertical_level_eV": 0.05, "relaxation_energy_eV": 2.94}, "eV in a cell of twice the area": 3.02}}, {"charges": "0/−2", "eV": {"HISS": 2.78, "TASK": 1.76, "r²SCAN": 1.85}, "against 4H-SiC": {"in the gap": ["HSE06", "HISS", "TASK", "r²SCAN"]}, "in_HSE06": {"both_charges_can_be_the_lowest": true, "mass_weighted_distortion_angstrom_root_u": 16.0, "note": "The two charges differ in their bonds, so the distortion and any relaxation energy include that rebonding, which may have a barrier.", "from the edges of 4H-SiC, eV": {"over_valence": 2.41, "under_conduction": 0.73}, "from the edges of amorphous SiO₂, eV": {"over_valence": 4.68, "under_conduction": 2.79}, "eV in a cell of twice the area": 2.5}}, {"charges": "−1/−2", "eV": {"HISS": 2.24, "TASK": 1.44, "r²SCAN": 1.47}, "against 4H-SiC": {"in the gap": ["HSE06", "HISS", "TASK", "r²SCAN"]}, "in_HSE06": {"both_charges_can_be_the_lowest": false, "mass_weighted_distortion_angstrom_root_u": 1.2, "from the edges of 4H-SiC, eV": {"over_valence": 1.82, "under_conduction": 1.31}, "from the edges of amorphous SiO₂, eV": {"over_valence": 4.09, "under_conduction": 3.38}, "at the fixed atoms of charge −1": {"vertical_level_eV": 2.26, "relaxation_energy_eV": 0.44}, "eV in a cell of twice the area": 1.99}}], "U = E(q+1) + E(q−1) − 2E(q), in eV, by q": {"+1": {"HSE06": 0.04, "HISS": 0.26, "TASK": -0.2, "r²SCAN": 0.09}, "0": {"HSE06": 1.89, "HISS": 1.81, "TASK": 1.45, "r²SCAN": 1.51}, "−1": {"HSE06": -1.18, "HISS": -1.09, "TASK": -0.64, "r²SCAN": -0.76}}, "charge_states": [{"charge": "+2", "formation_energy_eV": {"HISS": -4.45, "r²SCAN": -2.83}, "in_HSE06": {"net_spin_moment_mu_B": 0, "atoms": [{"atom": "O284", "bonds_angstrom": {"Si30": 1.731, "Si28": 1.775}, "bond_angles_degrees": [129.6], "iao_charge": -0.84}, {"atom": "C4", "bonds_angstrom": {"O270": 1.261, "N15": 1.345, "Si18": 1.881}, "bond_angles_degrees": [115.7, 118.9, 125.0], "iao_charge": 0.29, "iao_charge_in_the_clean_stack": -0.52}, {"atom": "Si21", "bonds_angstrom": {"N11": 1.747, "N15": 1.79, "C36": 1.856, "C8": 1.921}, "bond_angles_degrees": [100.6, 109.3, 109.4, 110.1, 110.3, 116.8], "iao_charge": 1.26, "iao_charge_in_the_clean_stack": 1.11}, {"atom": "Si30", "bonds_angstrom": {"O284": 1.731, "N1": 1.741, "N15": 1.779, "C45": 1.834}, "bond_angles_degrees": [99.1, 104.5, 107.8, 109.7, 113.7, 122.3], "iao_charge": 1.46, "iao_charge_in_the_clean_stack": 1.24}, {"atom": "N15", "bonds_angstrom": {"C4": 1.345, "Si30": 1.779, "Si21": 1.79}, "bond_angles_degrees": [111.4, 118.1, 120.9], "iao_charge": -0.78, "iao_charge_in_the_clean_stack": -1.03}, {"atom": "Si28", "bonds_angstrom": {"N14": 1.753, "O284": 1.775, "C43": 1.845, "C10": 1.922}, "bond_angles_degrees": [105.5, 107.5, 108.0, 109.2, 111.6, 115.0], "iao_charge": 1.33, "iao_charge_in_the_clean_stack": 1.26}, {"atom": "Si29", "bonds_angstrom": {"N12": 1.722, "C44": 1.844, "C6": 1.869}, "bond_angles_degrees": [110.5, 118.2, 118.6], "iao_charge": 1.26, "iao_charge_in_the_clean_stack": 1.25}], "new_bonds_angstrom": {"C4–N15": 1.35, "N15–Si21": 1.79, "Si28–O284": 1.78, "Si30–O284": 1.73}, "broken_bonds_angstrom": {"C4–Si21": 2.7, "C4–Si30": 2.59, "N15–Si28": 3.88, "N15–Si29": 4.99}, "largest_move_of_a_host_atom_angstrom": {"within 5 Å": 3.21, "beyond": 0.52}, "localised_orbitals": [{"eV": 1.59, "spin": "both", "filling": 0.0, "share_on_the_near_atoms": 0.76, "largest_shares": {"C4": 0.29, "Si29": 0.12, "O270": 0.1, "N15": 0.06}}, {"eV": 1.92, "spin": "both", "filling": 0.0, "share_on_the_near_atoms": 0.66, "largest_shares": {"Si29": 0.19, "C4": 0.16, "O284": 0.06, "O270": 0.05}}], "included_correction_for_periodic_images_eV": 0.37, "near_atoms_angstrom": {"C10": [0.39, -0.86, 0.27], "Si26": [-0.94, 0.44, 0.86], "O233": [0.59, -1.13, -1.1], "N12": [-0.59, 2.19, 0.45], "Si28": [2.13, -0.43, 0.98], "C8": [-2.71, -0.1, 0.26], "Si192": [-0.27, -1.23, -2.48], "Si23": [-0.13, -2.62, 1.0], "O242": [-1.03, 0.19, -2.65], "C41": [-0.97, 0.37, 2.76], "O284": [2.77, 1.14, 0.48], "Si29": [0.95, 2.8, 0.93], "O275": [-3.04, -0.33, -1.11], "C43": [2.03, -0.36, 2.82], "Si57": [0.74, 0.86, 3.43], "Si219": [-2.61, 0.42, -2.51], "N14": [3.21, -1.74, 0.55], "C44": [1.19, 2.6, 2.75], "Si21": [-3.86, 1.27, 0.97], "N11": [-3.46, 2.92, 0.55], "C6": [1.58, 4.37, 0.13], "Si30": [4.21, 1.96, 1.0], "C36": [-3.95, 1.12, 2.81], "Si18": [4.9, -1.43, 0.95], "C4": [5.24, -0.05, -0.28], "C45": [4.17, 1.84, 2.83], "O270": [5.28, -0.18, -1.53], "N15": [-5.5, 1.13, 0.26], "N1": [4.57, 3.59, 0.52]}}, "change of HSE06's formation energy in a cell of twice the area, eV": -0.11, "higher_forms_without_the_electronic_search": {"r²SCAN": [{"eV_higher": 0.33, "net_spin_moment_mu_B": 0, "new_bonds_angstrom": {"C4–N15": 1.58, "C4–Si196": 2.0, "N15–Si18": 1.91, "N15–Si21": 2.05, "Si28–O284": 1.89, "Si29–O284": 2.0, "Si30–O284": 1.79}, "broken_bonds_angstrom": {"C4–Si18": 2.76, "C4–Si21": 3.03, "C4–Si30": 2.88, "N15–Si28": 3.47, "N15–Si29": 4.78, "Si196–O270": 2.69}}, {"eV_higher": 1.6, "net_spin_moment_mu_B": 0, "new_bonds_angstrom": {"N9–C10": 1.34, "Si23–O284": 1.93, "Si26–O284": 1.78, "Si28–O284": 1.87}, "broken_bonds_angstrom": {"N9–Si23": 2.59, "C10–Si26": 4.12, "C10–Si28": 3.31}}, {"eV_higher": 1.67, "net_spin_moment_mu_B": 0, "new_bonds_angstrom": {"C10–O284": 1.35, "Si26–O284": 1.9, "Si28–O284": 1.9}, "broken_bonds_angstrom": {"C10–Si26": 2.73, "C10–Si28": 2.67}}, {"eV_higher": 2.19, "net_spin_moment_mu_B": 0, "new_bonds_angstrom": {"C10–Si192": 1.9, "Si23–O284": 2.06, "Si26–O284": 1.87, "Si28–O284": 1.83}, "broken_bonds_angstrom": {"C10–Si23": 3.21, "C10–Si26": 4.03, "C10–Si28": 3.44, "Si192–O233": 2.94}}]}}, {"charge": "+1", "formation_energy_eV": {"HSE06": -2.53, "HISS": -3.19, "r²SCAN": -2.2}, "in_HSE06": {"net_spin_moment_mu_B": 1, "atoms": [{"atom": "O284", "bonds_angstrom": {"Si30": 1.865, "Si29": 1.893, "Si28": 1.984}, "bond_angles_degrees": [113.9, 114.0, 117.4], "iao_charge": -0.78}, {"atom": "C4", "bonds_angstrom": {"O270": 1.343, "N15": 1.39, "Si18": 1.81}, "bond_angles_degrees": [116.1, 119.0, 120.9], "iao_charge": -0.04, "iao_charge_in_the_clean_stack": -0.52}, {"atom": "Si21", "bonds_angstrom": {"N11": 1.755, "N15": 1.763, "C36": 1.878, "C8": 1.93}, "bond_angles_degrees": [101.2, 107.3, 108.1, 110.3, 113.9, 115.8], "iao_charge": 1.25, "iao_charge_in_the_clean_stack": 1.11}, {"atom": "Si30", "bonds_angstrom": {"N15": 1.729, "N1": 1.73, "C45": 1.85, "O284": 1.865}, "bond_angles_degrees": [99.8, 100.4, 110.8, 112.2, 116.6, 117.6], "iao_charge": 1.44, "iao_charge_in_the_clean_stack": 1.24}, {"atom": "N15", "bonds_angstrom": {"C4": 1.39, "Si30": 1.729, "Si21": 1.763}, "bond_angles_degrees": [107.9, 117.1, 124.1], "iao_charge": -0.79, "iao_charge_in_the_clean_stack": -1.03}, {"atom": "Si28", "bonds_angstrom": {"N14": 1.739, "C43": 1.838, "C10": 1.907, "O284": 1.984}, "bond_angles_degrees": [100.7, 107.8, 108.4, 108.9, 111.3, 119.4], "iao_charge": 1.3, "iao_charge_in_the_clean_stack": 1.26}, {"atom": "Si29", "bonds_angstrom": {"N12": 1.768, "C44": 1.881, "O284": 1.893, "C6": 1.915}, "bond_angles_degrees": [98.9, 105.5, 108.5, 112.4, 113.6, 117.2], "iao_charge": 1.29, "iao_charge_in_the_clean_stack": 1.25}], "new_bonds_angstrom": {"C4–N15": 1.39, "N15–Si21": 1.76, "Si28–O284": 1.98, "Si29–O284": 1.89, "Si30–O284": 1.86}, "broken_bonds_angstrom": {"C4–Si21": 2.7, "C4–Si30": 2.53, "N15–Si28": 3.95, "N15–Si29": 4.71}, "largest_move_of_a_host_atom_angstrom": {"within 5 Å": 3.17, "beyond": 0.54}, "hirshfeld_spins": {"C4": 0.47, "O270": 0.13, "N15": 0.09}, "hyperfine_couplings_MHz": [{"atom": "C4", "isotope": "C-13", "isotropic": 83.1, "principal_values": [17.7, 18.2, 213.5]}, {"atom": "Si21", "isotope": "Si-29", "isotropic": -114.9, "principal_values": [-127.0, -109.0, -108.5]}, {"atom": "O270", "isotope": "O-17", "isotropic": -11.3, "principal_values": [-51.7, 8.5, 9.2]}, {"atom": "Si30", "isotope": "Si-29", "isotropic": -25.6, "principal_values": [-32.1, -22.8, -21.9]}], "localised_orbitals": [{"eV": 0.62, "spin": "up", "filling": 1.0, "share_on_the_near_atoms": 0.63, "largest_shares": {"C4": 0.45, "O270": 0.14, "N15": 0.09}}, {"eV": 2.68, "spin": "down", "filling": 0.0, "share_on_the_near_atoms": 0.61, "largest_shares": {"C4": 0.1, "Si28": 0.09, "Si29": 0.08, "O284": 0.08}}], "included_correction_for_periodic_images_eV": 0.08, "near_atoms_angstrom": {"C10": [0.36, -0.88, 0.27], "Si26": [-0.95, 0.45, 0.87], "O233": [0.55, -1.11, -1.11], "N12": [-0.52, 2.16, 0.46], "Si28": [2.07, -0.46, 0.99], "C8": [-2.73, -0.1, 0.27], "Si192": [-0.29, -1.23, -2.5], "Si23": [-0.13, -2.65, 1.0], "O284": [2.51, 1.41, 0.52], "O242": [-1.04, 0.18, -2.74], "C41": [-0.96, 0.36, 2.77], "Si29": [1.12, 2.64, 0.89], "O275": [-2.97, -0.35, -1.12], "C43": [2.02, -0.35, 2.82], "Si57": [0.74, 0.88, 3.43], "Si219": [-2.62, 0.41, -2.52], "N14": [3.19, -1.73, 0.56], "C44": [1.19, 2.6, 2.77], "Si21": [-3.89, 1.28, 0.94], "N11": [-3.43, 2.93, 0.55], "C6": [1.6, 4.34, 0.14], "Si30": [4.21, 2.04, 0.97], "C36": [-3.94, 1.11, 2.81], "C4": [5.13, 0.0, -0.22], "Si18": [4.9, -1.38, 0.93], "C45": [4.16, 1.85, 2.81], "O270": [5.35, -0.22, -1.53], "N15": [-5.52, 1.22, 0.28], "N1": [4.59, 3.67, 0.52]}}, "change of HSE06's formation energy in a cell of twice the area, eV": -0.15, "higher_forms_without_the_electronic_search": {"HSE06": [{"eV_higher": 0.51, "net_spin_moment_mu_B": 1, "new_bonds_angstrom": {"C10–C38": 1.35, "Si23–O233": 1.58, "Si26–O284": 1.64, "Si28–O284": 1.65}, "broken_bonds_angstrom": {"C10–Si26": 3.19, "C10–Si28": 2.88, "C10–O233": 2.92, "Si23–C38": 2.95}}], "r²SCAN": [{"eV_higher": 0.14, "net_spin_moment_mu_B": 1, "new_bonds_angstrom": {"C10–C38": 1.35, "Si23–O233": 1.58, "Si26–O284": 1.64, "Si28–O284": 1.65}, "broken_bonds_angstrom": {"C10–Si26": 3.18, "C10–Si28": 2.89, "C10–O233": 2.92, "Si23–C38": 2.95}}, {"eV_higher": 0.68, "net_spin_moment_mu_B": 1, "new_bonds_angstrom": {"C10–O284": 1.42, "Si26–O284": 1.79, "Si28–O284": 1.79}, "broken_bonds_angstrom": {"C10–Si26": 2.64, "C10–Si28": 2.64}}, {"eV_higher": 0.83, "net_spin_moment_mu_B": 1, "new_bonds_angstrom": {"C10–O284": 1.34, "Si26–O284": 1.63}, "broken_bonds_angstrom": {"C10–Si26": 2.76}}, {"eV_higher": 1.35, "net_spin_moment_mu_B": 1, "new_bonds_angstrom": {"C10–O284": 1.34, "Si28–O284": 1.65}, "broken_bonds_angstrom": {"C10–Si28": 2.67}}, {"eV_higher": 1.42, "net_spin_moment_mu_B": 1, "new_bonds_angstrom": {"N9–C10": 1.4, "Si26–O284": 1.68, "Si28–O284": 1.69}, "broken_bonds_angstrom": {"N9–Si23": 2.44, "C10–Si26": 4.04, "C10–Si28": 3.4}}, {"eV_higher": 1.7, "net_spin_moment_mu_B": 1, "new_bonds_angstrom": {"C10–Si192": 1.93, "Si26–O284": 1.7, "Si28–O284": 1.7}, "broken_bonds_angstrom": {"C10–Si26": 3.57, "C10–Si28": 3.24, "Si192–O233": 2.59}}]}}, {"charge": "0", "formation_energy_eV": {"HSE06": -1.42, "HISS": -1.68, "r²SCAN": -1.48}, "in_HSE06": {"net_spin_moment_mu_B": 0, "atoms": [{"atom": "O284", "bonds_angstrom": {"C10": 1.384, "Si26": 1.6}, "bond_angles_degrees": [132.5], "iao_charge": -0.64}, {"atom": "C10", "bonds_angstrom": {"O284": 1.384, "O233": 1.393, "Si28": 1.916, "Si23": 1.919}, "bond_angles_degrees": [92.9, 105.2, 106.6, 114.7, 115.7, 121.6], "iao_charge": -0.11, "iao_charge_in_the_clean_stack": -0.55}, {"atom": "Si26", "bonds_angstrom": {"O284": 1.6, "N12": 1.758, "C41": 1.878, "C8": 1.891}, "bond_angles_degrees": [93.0, 103.7, 109.3, 111.0, 117.2, 121.9], "iao_charge": 1.31, "iao_charge_in_the_clean_stack": 1.07}], "new_bonds_angstrom": {"C10–O284": 1.38, "Si26–O284": 1.6}, "broken_bonds_angstrom": {"C10–Si26": 2.73}, "largest_move_of_a_host_atom_angstrom": {"within 5 Å": 0.55, "beyond": 0.12}, "included_correction_for_periodic_images_eV": 0.0, "near_atoms_angstrom": {"O284": [0.0, 0.0, 0.0], "C10": [0.67, -1.21, 0.07], "Si26": [-1.13, 0.66, 0.92], "O233": [0.87, -1.63, -1.25], "Si28": [2.2, -0.43, 0.9], "N12": [-0.64, 2.3, 0.5], "O242": [-0.79, 0.1, -2.6], "C8": [-2.73, -0.1, 0.29], "N15": [2.41, 1.33, 0.45], "Si192": [-0.08, -1.36, -2.54], "Si23": [-0.09, -2.73, 0.96], "Si29": [1.12, 2.57, 0.82], "C41": [-0.99, 0.38, 2.78], "O275": [-2.89, -0.32, -1.12], "C43": [2.01, -0.39, 2.79], "Si219": [-2.38, 0.41, -2.49], "Si57": [0.74, 0.87, 3.4]}}, "change of HSE06's formation energy in a cell of twice the area, eV": -0.01, "higher_forms_without_the_electronic_search": {"HSE06": [{"eV_higher": 0.12, "net_spin_moment_mu_B": 0, "new_bonds_angstrom": {"C4–N15": 1.42, "N15–Si21": 1.65, "Si28–O284": 1.73, "Si29–O284": 1.69}, "broken_bonds_angstrom": {"C4–Si21": 2.86, "N15–Si28": 4.28, "N15–Si29": 5.02}}], "r²SCAN": [{"eV_higher": 0.16, "net_spin_moment_mu_B": 0, "new_bonds_angstrom": {"C4–N15": 1.42, "N15–Si21": 1.65, "Si28–O284": 1.73, "Si29–O284": 1.69}, "broken_bonds_angstrom": {"C4–Si21": 2.86, "N15–Si28": 4.29, "N15–Si29": 5.02}}, {"eV_higher": 0.27, "net_spin_moment_mu_B": 0, "new_bonds_angstrom": {"C8–O284": 1.39, "Si26–O284": 1.61}, "broken_bonds_angstrom": {"C8–Si26": 2.7}}, {"eV_higher": 0.38, "net_spin_moment_mu_B": 0, "new_bonds_angstrom": {"C10–O284": 1.37, "Si23–O284": 1.58}, "broken_bonds_angstrom": {"C10–Si23": 2.8}}, {"eV_higher": 0.75, "net_spin_moment_mu_B": 0, "new_bonds_angstrom": {"C10–O284": 1.38, "Si28–O284": 1.61}, "broken_bonds_angstrom": {"C10–Si28": 2.64}}, {"eV_higher": 1.1, "net_spin_moment_mu_B": 0, "new_bonds_angstrom": {"C10–Si192": 1.88, "Si26–O284": 1.67, "Si28–O284": 1.67}, "broken_bonds_angstrom": {"C10–Si26": 3.48, "C10–Si28": 3.14, "Si192–O233": 2.54}}, {"eV_higher": 1.41, "net_spin_moment_mu_B": 0, "new_bonds_angstrom": {"N12–O284": 1.43, "Si27–O284": 1.65}, "broken_bonds_angstrom": {"N12–Si27": 2.67}}, {"eV_higher": 1.62, "net_spin_moment_mu_B": 0, "new_bonds_angstrom": {"N15–O284": 1.43, "Si29–O284": 1.65}, "broken_bonds_angstrom": {"N15–Si29": 2.58}}, {"eV_higher": 1.87, "net_spin_moment_mu_B": 0, "new_bonds_angstrom": {"N15–O284": 1.43, "Si28–O284": 1.64}, "broken_bonds_angstrom": {"N15–Si28": 2.69}}, {"eV_higher": 2.21, "net_spin_moment_mu_B": 0, "new_bonds_angstrom": {"Si29–O284": 1.6, "Si194–O284": 1.8}, "broken_bonds_angstrom": {"Si29–C44": 3.24}}]}}, {"charge": "−1", "formation_energy_eV": {"HSE06": 1.58, "HISS": 1.65, "r²SCAN": 0.75}, "in_HSE06": {"net_spin_moment_mu_B": 1, "atoms": [{"atom": "O284", "bonds_angstrom": {"Si29": 1.603, "Si194": 1.787}, "bond_angles_degrees": [105.1], "iao_charge": -0.94}, {"atom": "C44", "bonds_angstrom": {"Si57": 1.841, "Si49": 1.842, "Si60": 1.843}, "bond_angles_degrees": [115.0, 115.5, 116.1], "iao_charge": -0.85, "iao_charge_in_the_clean_stack": -1.07}, {"atom": "Si29", "bonds_angstrom": {"O284": 1.603, "N12": 1.817, "N15": 1.831, "C6": 1.92}, "bond_angles_degrees": [88.4, 110.7, 112.1, 112.8, 114.8, 115.9], "iao_charge": 1.44, "iao_charge_in_the_clean_stack": 1.25}], "new_bonds_angstrom": {"Si29–O284": 1.6, "Si194–O284": 1.79}, "broken_bonds_angstrom": {"Si29–C44": 3.15}, "largest_move_of_a_host_atom_angstrom": {"within 5 Å": 0.92, "beyond": 0.18}, "hirshfeld_spins": {"C44": 0.56}, "hyperfine_couplings_MHz": [{"atom": "C44", "isotope": "C-13", "isotropic": 102.6, "principal_values": [39.8, 39.8, 228.2]}, {"atom": "Si57", "isotope": "Si-29", "isotropic": 31.8, "principal_values": [30.9, 31.1, 33.5]}, {"atom": "Si60", "isotope": "Si-29", "isotropic": 31.5, "principal_values": [30.4, 30.7, 33.2]}, {"atom": "C75", "isotope": "C-13", "isotropic": 23.3, "principal_values": [18.3, 18.8, 32.9]}], "localised_orbitals": [{"eV": 2.48, "spin": "down", "filling": 0.0, "share_on_the_near_atoms": 0.71, "largest_shares": {"C44": 0.51}}], "included_correction_for_periodic_images_eV": 0.14, "near_atoms_angstrom": {"C10": [0.36, -0.91, 0.32], "Si26": [-0.93, 0.43, 0.87], "O233": [0.59, -1.15, -1.06], "N12": [-0.55, 2.12, 0.44], "Si28": [2.07, -0.34, 0.98], "C8": [-2.67, -0.14, 0.27], "Si192": [-0.21, -1.17, -2.46], "N15": [2.38, 1.36, 0.46], "O242": [-0.93, 0.27, -2.63], "Si29": [1.13, 2.58, -0.09], "Si23": [-0.12, -2.66, 1.01], "C41": [-0.97, 0.33, 2.78], "O275": [-2.95, -0.32, -1.13], "O284": [1.17, 2.85, -1.67], "C43": [2.01, -0.39, 2.86], "Si219": [-2.52, 0.48, -2.49], "Si57": [0.72, 0.82, 3.47], "C44": [1.16, 2.56, 3.06], "C6": [1.62, 4.42, 0.18], "Si49": [-0.13, 3.8, 3.47], "Si194": [1.67, 4.55, -1.84], "Si60": [2.9, 3.05, 3.44]}}, "change of HSE06's formation energy in a cell of twice the area, eV": 0.01}, {"charge": "−2", "formation_energy_eV": {"HSE06": 3.4, "HISS": 3.89, "r²SCAN": 2.22}, "in_HSE06": {"net_spin_moment_mu_B": 0, "atoms": [{"atom": "O284", "bonds_angstrom": {"Si29": 1.623, "Si194": 1.767}, "bond_angles_degrees": [105.7], "iao_charge": -0.95}, {"atom": "Si29", "bonds_angstrom": {"O284": 1.623, "N12": 1.825, "N15": 1.838, "C6": 1.924}, "bond_angles_degrees": [86.5, 106.7, 108.8, 115.3, 116.7, 117.7], "iao_charge": 1.43, "iao_charge_in_the_clean_stack": 1.25}, {"atom": "C44", "bonds_angstrom": {"Si49": 1.796, "Si60": 1.799, "Si57": 1.8}, "bond_angles_degrees": [112.0, 112.2, 113.1], "iao_charge": -1.19, "iao_charge_in_the_clean_stack": -1.07}], "new_bonds_angstrom": {"Si29–O284": 1.62, "Si194–O284": 1.77}, "broken_bonds_angstrom": {"Si29–C44": 2.95}, "largest_move_of_a_host_atom_angstrom": {"within 5 Å": 0.85, "beyond": 0.17}, "included_correction_for_periodic_images_eV": 0.33, "near_atoms_angstrom": {"C10": [0.36, -0.91, 0.33], "Si26": [-0.93, 0.44, 0.88], "O233": [0.58, -1.14, -1.06], "N12": [-0.59, 2.11, 0.4], "Si28": [2.07, -0.34, 0.98], "C8": [-2.67, -0.15, 0.28], "Si192": [-0.21, -1.17, -2.46], "N15": [2.41, 1.33, 0.41], "Si29": [1.13, 2.58, -0.02], "O242": [-0.94, 0.26, -2.66], "Si23": [-0.12, -2.66, 1.02], "C41": [-0.97, 0.34, 2.79], "O275": [-2.93, -0.32, -1.13], "O284": [1.17, 2.85, -1.62], "C43": [2.01, -0.38, 2.86], "Si219": [-2.52, 0.48, -2.48], "Si57": [0.74, 0.89, 3.44], "C44": [1.16, 2.57, 2.93], "C6": [1.62, 4.43, 0.18], "Si49": [-0.08, 3.76, 3.45], "Si194": [1.67, 4.53, -1.81], "Si60": [2.83, 3.03, 3.42]}}, "change of HSE06's formation energy in a cell of twice the area, eV": 0.18, "higher_forms_without_the_electronic_search": {"r²SCAN": [{"eV_higher": 2.7, "net_spin_moment_mu_B": 0, "new_bonds_angstrom": {"C10–Si25": 2.1, "Si26–O284": 1.64, "Si28–O284": 1.82, "Si29–O284": 1.83}, "broken_bonds_angstrom": {"C10–Si26": 3.33}}]}}], "to_add_to_HSE06's_formation_energies_eV": {"with O from amorphous SiO₂ that is in equilibrium with the element Si": 4.29}, "agreement_of_the_functionals": {"formation_energies_of_one_sign": "5 of 5"}, "run_times": ["r²SCAN relaxation in our DFT code (283 atoms): 42 s on 16 vCPUs (AMD EPYC).", "search of the defect's forms with the learned potential PET-MAD, 2 runs (284 atoms): 613 to 662 s each on 16 vCPUs (AMD EPYC, Intel Xeon).", "r²SCAN single point with a search for lower states in our DFT code (283 atoms): 96 s on 16 vCPUs (AMD EPYC).", "r²SCAN rough single points on the proposed forms in our DFT code, 8 runs (284 atoms): 108 to 254 s each on 16 vCPUs (AMD EPYC 9755, Intel Xeon Platinum 8259CL).", "r²SCAN relaxation in our DFT code, 34 runs (283 to 284 atoms): 10 to 29 s each on one H100.", "relaxations with a learned potential, and not DFT, 8 runs (284 atoms): 7 to 17 s each on one shared H100.", "r²SCAN single point with a search for lower states in our DFT code, 5 runs (284 atoms): 12 to 20 s each on one H100.", "HSE06 relaxation in our DFT code (283 atoms): 272 s on 16 vCPUs (AMD EPYC).", "HSE06 single point with a search for lower states in our DFT code, 11 runs (283 to 284 atoms): 31 to 55 s each on one H100.", "HSE06 relaxation in our DFT code, 12 runs (284 to 567 atoms): 14 to 76 s each on one H100.", "HISS single point with a search for lower states in our DFT code, 5 runs (284 atoms): 47 to 80 s each on one H100.", "HISS single point with a search for lower states in our DFT code (283 atoms): 56 s on one H200.", "TASK single point with a search for lower states in our DFT code, 5 runs (284 atoms): 11 to 20 s each on one H100.", "TASK single point with a search for lower states in our DFT code (283 atoms): 86 s on 16 vCPUs (AMD EPYC).", "HSE06 relaxation in our DFT code (566 atoms): 36 s on one H200."]}